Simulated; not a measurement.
{"fragment": "HCHO", "formula": "CH2O", "face": "γ-TiAl(110)", "about": "Part of a network of reactions for the thermal atomic layer deposition of TiAl on itself. The slab was cut from the crystal at rev-vdW-DF2's lattice (a = 2.808, c = 4.064 Å), and is 8.4 Å thick, with its lowest 57% of atoms held and Al outermost. Its indices are those of the usual four-atom cell, whose a is √2 times that one. In rev-vdW-DF2 it had the lowest surface energy, by only 1 to 3%, of 8 endings of 5 low-index faces that aren't polar, each in its smallest cell, at chemical potentials midway between those of the film's equilibria with its two neighbouring solids. In rev-vdW-DF2's tests of this slab with Cl, CO and an adatom, a finer k-mesh than the energies' moved an energy of adsorption by up to 0.02 eV (1.3%), a wider cell (where the site was the same) by 0.02 eV (1.4%), and more held layers by 0.09 eV (6.0%), where the percentages are of those energies' mean size. The film is taken to be this form of the crystal, though it may grow in another, or be amorphous. The clean slab has no moment in rev-vdW-DF2, but r²SCAN+rVV10 has a magnetic state that is 5 meV an atom lower, which isn't used.", "method": "Plane-wave PAW DFT. rev-vdW-DF2 made the structures and vibrations, from starts that learned potentials proposed, and r²SCAN+rVV10, optB88-vdW and RPBE are single points on those structures. optB88-vdW is close kin to rev-vdW-DF2, so their agreement shows little, and RPBE has no dispersion, so it binds large fragments too weakly. A star marks what is adsorbed. Each fragment is alone in its cell on a clean face, where a film that grows is crowded and rough. Energies are electronic, with no zero-point energy unless they say so. The slab is Al48Ti36, with its lowest 48 atoms held, in a cell of 1.37 nm² by 22.5 Å, with a dipole correction. Its k-mesh is 2×2 shifted for structures and 3×3 for energies, which are extrapolated from a Gaussian smearing of 0.2 eV. Each energy had a search for lower electronic states. rev-vdW-DF2's also tested for a magnet, and the other methods have spin only where it found one. Free molecules and solids were relaxed in rev-vdW-DF2 too, in cells and meshes of their own, and each method has one cutoff for them and the slab. Atoms count as bonded within 1.22 times the sum of their covalent radii plus 0.1 Å, and hollows of different stacking aren't told apart. Wavenumbers are with the slab held still, so by the reduced mass the stretch of a bond to one of its atoms is too low, by up to about half where that atom is much the lighter.", "search": "The learned potential PET-MAD relaxed 40 starts, which were made by docking it at random sites. It then tried 16 changes to the lowest. Another learned potential relaxed 96 more starts. DFT relaxed 2 of the proposed structures.", "known_errors": ["Against 9 binding energies of H, O and small molecules on Ru, Rh and Ir, derived from measurements, the mean absolute error was 0.33 eV (29% of the mean size) in rev-vdW-DF2, 0.49 (43%) in r²SCAN+rVV10, 0.33 (29%) in optB88-vdW and 0.29 (25%) in RPBE. In rev-vdW-DF2, all of them were too strong. RPBE's error is mostly that of NH₃ and two alkanes, which it binds too weakly or not at all. In rev-vdW-DF2, 7 differences between them of over 0.2 eV (0.61 on average) were 25% off, and 100% had the right sign. So rev-vdW-DF2 missed our pass mark (0.2 eV and 25%, with differences under 50% off and 85% right in sign). Trends between faces are barely tested. No measured case had a halogen, a precursor or a large ligand, or was on Mo or a compound.", "A random 75 early fragments were searched again, about three times as hard and from another seed. In rev-vdW-DF2 that found a state over 0.1 eV lower (3% of a mean formation energy) in 6 of them, by at most 0.8 eV. The larger ones among them had had about 50 to 65 starts on PET-MAD, where later ones have 112."], "adsorption_energy_eV": {"reaction": "HCHO(g) → HCHO*", "rev-vdW-DF2": -2.15, "r²SCAN+rVV10": -2.27, "optB88-vdW": -2.25, "RPBE": -1.24, "range": "1.03 eV, 52% of their mean size (0.12 eV without RPBE)", "signs": "agree"}, "formation_energy_eV": {"reaction": "CH4(g) + H2O(g) → HCHO* + 2 H2(g)", "rev-vdW-DF2": 0.19, "r²SCAN+rVV10": 0.34, "optB88-vdW": 0.01, "RPBE": 1.13, "range": "1.12 eV, 268% of their mean size (0.33 eV without RPBE)", "signs": "too near zero to tell"}, "desorption": {"about": "Whole, by detailed balance with an ideal gas, assuming that every collision sticks with no barrier, on 15 sites a nm². It may react sooner. The adsorbate's atoms vibrate harmonically on a rigid slab, with imaginary modes and those under 50 cm⁻¹ raised to that, which understates the entropy of what is loosely bound.", "°C": [200, 300, 400], "rev-vdW-DF2_zero_point_change_on_adsorbing_eV": 0.09, "free_energy_of_adsorption_at_10_Pa_eV": {"rev-vdW-DF2": [-0.82, -0.55, -0.29], "r²SCAN+rVV10": [-0.94, -0.67, -0.41], "optB88-vdW": [-0.92, -0.65, -0.39], "RPBE": [0.1, 0.36, 0.62]}, "log10_rate_constant_per_s": {"rev-vdW-DF2": [-4.5, -0.7, 1.9], "r²SCAN+rVV10": [-5.8, -1.8, 1.0], "optB88-vdW": [-5.6, -1.6, 1.2], "RPBE": [5.2, 7.3, 8.8], "range": [11.0, 9.1, 7.8], "range_without_RPBE": [1.3, 1.1, 0.9]}}, "in_rev-vdW-DF2": {"bonded": "C to 1 Al; O to 1 Al and 2 Ti", "bonds_to_the_slab_Å": {"C1–Al(s)": [2.05], "O4–Al(s)": [1.92], "O4–Ti(s)": [2.11, 2.11]}, "own_bonds_Å": {"C1–H2": 1.1, "C1–H3": 1.1, "C1–O4": 1.49}, "bader_charge_e": -1.6, "bader_charges_e": {"C1": -0.24, "H2": 0.0, "H3": 0.0, "O4": -1.37}, "work_function_eV": {"clean": 4.29, "with_it": 4.11}, "d_band_centre_of_the_bonded_atoms_when_clean_eV": 1.13, "largest_move_of_a_slab_atom_Å": 0.49, "wavenumbers_cm-1": "187 286 319 349 473 647 813 1148 1175 1396 2901 2963", "poses_and_their_eV_above_it_on_the_structures_mesh": [["C to 1 Al; O to 1 Al and 2 Ti", 0.0], ["C to 1 Al and 2 Ti; H to 1 Ti; O to 1 Al and 1 Ti", 0.48]], "structure_Å": "C1 0.00 0.00 1.39; H2 -0.24 0.90 1.98; H3 -0.24 -0.90 1.99; O4 -0.91 0.00 0.21; Al(s) 1.76 -0.01 0.34; Ti(s) -0.63 1.41 -1.34; Ti(s) -0.62 -1.41 -1.34; Al(s) -2.84 0.01 0.15"}, "run_times": ["a search for a fragment's poses with the learned potential PET-MAD (88 atoms): 173 s on 16 vCPUs (AMD EPYC).", "relaxations with a learned potential, and not DFT (88 atoms): 11 s on one shared H100.", "rev-vdW-DF2 relaxation of a slab, 3 runs (84 to 88 atoms): 24 to 56 s each on 16 vCPUs (AMD EPYC).", "rev-vdW-DF2 single point on a slab, with a search for lower electronic states, 3 runs (84 to 88 atoms): 16 to 386 s each on 16 vCPUs (AMD EPYC).", "r²SCAN+rVV10 single point on a slab, with a search for lower electronic states, 2 runs (84 to 88 atoms): 80 to 587 s each on 16 vCPUs (AMD EPYC, Intel Xeon).", "optB88-vdW single point on a slab, with a search for lower electronic states, 2 runs (84 to 88 atoms): 35 to 143 s each on 16 vCPUs (AMD EPYC, Intel Xeon).", "RPBE single point on a slab, with a search for lower electronic states, 2 runs (84 to 88 atoms): 23 to 179 s each on 16 vCPUs (AMD EPYC, Intel Xeon).", "rev-vdW-DF2 force constants of an adsorbate by finite differences in the DFT code (88 atoms): 2,314 s on 16 vCPUs (Intel Xeon)."]}